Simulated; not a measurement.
{"formula": "CdSnSb2", "space_group": "I-42d", "property": "quasiparticle band gap", "method": {"name": "G₀W₀ from HSE06 with the DFT code's correction for the incomplete basis, without phonons or spin–orbit coupling", "program": "The DFT code, with the basis correction from", "known_error": "In our tests on 2 compounds of Cd, G₀W₀ from HSE06 with the basis correction and the self-energy's diagonal alone missed 2 measured band gaps by 0.3 eV on average (by 42% in the median) and by 0.6 at worst, and was always too wide. Spin–orbit coupling was included in 1 of those tests. So narrow a gap in HSE06 may give a larger error. In our tests on six crystals whose gaps in r²SCAN are too narrow to start from, with an extrapolated basis, G₀W₀ from HSE06 without spin–orbit coupling was 0.1 to 0.5 eV wider than the measured gap."}, "notes": ["Spin–orbit coupling on Sb and Sn can narrow the gap by tenths of an eV or more where their p or d states form a band edge, above all a degenerate one."], "caution": "Some of these results are doubtful; see the notes after them.", "values": {"band_gap_eV": 0.2, "gap_type": "direct", "valence_top_at": "Γ", "conduction_bottom_at": "Γ", "least_direct_gap_eV": 0.2, "numerical_error_eV": 0.25, "quasiparticle_weight_at_valence_top": 0.75, "quasiparticle_weight_at_conduction_bottom": 0.76, "gap_between_the_same_states_in_HSE06_eV": 0.2, "gap_between_the_same_states_with_bare_exchange_eV": 4.1, "band_gap_with_spin_orbit_eV": null}, "structure": {"cell": {"a": 6.531, "c": 12.904}, "sites": [["Cd", "4a", 0, 0, 0], ["Sn", "4b", 0, 0, 0.5], ["Sb", "8d", 0.2481, 0.25, 0.125]], "relaxed_in": "r²SCAN+rVV10", "starting_structure": "a calculated one from the Materials Project"}, "ground_state": {"method": "r²SCAN+rVV10", "program": "dft", "energy_above_hull_meV_per_atom": 0, "band_gap_eV": 0.0, "band_gap_with_spin_orbit_eV": 0.0, "magnetic_order": "none"}, "notes_on_the_results": {"notes": ["On 64 k-points, with the screening and the empty bands cut off at 100 eV, G₀W₀'s gap is an unconverged 0.27 eV between the final edge states. Extrapolating the mesh, from 27 and 64 points, changes that by +0.01 eV. The DFT code's own correction for the incomplete basis, taken from two further runs on that finer mesh, one without it and one with it and with the program's own choice of bands and screening cutoff, changes it by −0.08 eV. The numerical error is about ±0.25 eV, mostly from the basis. The basis's share of that error isn't measured for this crystal, but is taken as 40% of the correction, and at least 0.25 eV.", "A gap as narrow as HSE06's screens too strongly, and one step of GW from it is unreliable.", "The compact d levels of Cd converge very slowly with the basis in GW, so where they form a band edge, the gap rests on the DFT code's correction for that basis, and may be off by a few tenths of an eV. Its accuracy isn't established for Cd, where the error may be larger.", "The gap with spin–orbit coupling isn't given. The coupling's effect is taken from r²SCAN's band edges, and without a hybrid the crystal has hardly any gap.", "The numerical error is as large as the gap or larger, so whether this method leaves a gap is unsure.", "As is usual, this G₀W₀ takes only the self-energy's diagonal, and linearises the quasiparticle equation. The weights Z are from the runs without the basis correction.", "The DFT code gives the quasiparticle levels and their correction for the basis, and our own scripts extrapolate them in k-points and interpolate them onto a denser mesh of k-points.", "The remaining notes are on the crystal's structure and ground state.", "The ground state's bands, in r²SCAN+rVV10, touch or overlap only slightly, and that functional can close a real gap."]}, "run_times": {"this_property": ["G₀W₀@HSE06 quasiparticle energies with their ground state (8 atoms, 3×3×3 k-mesh, 689 bands, 100 eV screening cutoff): 40 s on 16 vCPUs (AMD EPYC).", "G₀W₀@HSE06 quasiparticle energies with their ground state (8 atoms, 4×4×4 k-mesh, 689 bands, 100 eV screening cutoff): 45 s on 60 vCPUs (AMD EPYC).", "r²SCAN+rVV10 single point with band energies (8 atoms, 200 k-points, bands at 8 k-points): 14 s on 4 vCPUs (AMD EPYC).", "G₀W₀@HSE06 quasiparticle energies without the basis correction, with their ground state (8 atoms, 4×4×4 k-mesh, 689 bands, 100 eV screening cutoff): 5.1 min on 4 vCPUs (Intel Xeon).", "G₀W₀@HSE06 quasiparticle energies with the basis correction, with their ground state (8 atoms, 4×4×4 k-mesh, 411 bands, 100 eV screening cutoff): 3.2 min on 4 vCPUs (Intel Xeon).", "r²SCAN single point, 2 runs (8 atoms): 8 s (32 k-points) and 24 s (392 k-points) on 4 vCPUs (AMD EPYC).", "r²SCAN single point with band energies, 2 runs (8 atoms, 200 k-points): 17 s (bands at 90 k-points) and 25 s (bands at 279 k-points) on 16 vCPUs (AMD EPYC).", "r²SCAN single point with band energies, 3 runs (8 atoms, 200 k-points): from 18 s (bands at 27 k-points) to 21 s (bands at 13 k-points) on 4 vCPUs (AMD EPYC), summing to 58 s.", "Together these used 1.8 vCPU-hours."]}}